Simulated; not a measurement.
{"formula": "Ta3N5", "space_group": "Cmcm", "property": "a dopant's or impurity's charge states, levels and formation energy", "of": {"defect": "Nb on Ta's site", "site": ["Ta", "8f", 0, 0.1334, 0.56]}, "series": ["Guests on Ta's site in Ta3N5 (Cmcm)", "Nb on Ta's site in different crystals"], "results": {"r²SCAN": {"method": {"name": "r²SCAN supercell at one k-point, searched from several starting structures in PBEsol, corrected for its size, and set against HSE06's band edges, with the energies of the states that are stable or nearly so from a larger supercell of 160 atoms", "program": "VASP 6.6.1 for the supercells and the alignment of the band edges, and our DFT code for the host's permittivities, gap in HSE06 and competing phases, with our own scripts for the search, the relaxations and the size correction", "known_error": "As it's run here, against 33 measured levels of 4d and 5d metals on a site (21 in Si or Ge), this method was 0.18 eV off on average, or 14% of the gap (35% at worst), and mostly too high, where guessing mid-gap is 26% off. Any that it didn't find in the gap (5) count as at its edge. That passed our mark. The tests of the method as it's run here weren't blind: the calculation, and our rules for which values count, were refined after results on those cases had been seen, though nothing was fitted to them. Formation energies were checked only for 8 interstitial 3d metals in Si, and were 0.43 eV (16%) from measured ones on average, and mostly too low.", "formation_energies": "They are VASP's, all raised by 0.09 eV, which is our DFT code's difference from it on single points at a charge of 0, each with its own elements. That is because VASP's PAW files here are lighter."}, "values": {"host_band_gap_in_HSE06_eV": 2.27, "stable_charges": [0], "transition_levels": [], "formation_energy_with_fermi_level_at_valence_band_top_eV": {"+2": 1.0, "0": 0.47, "-1": 3.15, "-2": 5.92}, "formation_energy_with_fermi_level_in_mid_gap_eV": 0.47, "growth_for_these_energies": {"chemical_potentials_from_elements_at_0_K_eV": {"Nb": -1.69, "Ta": -1.74}, "in_equilibrium_with": ["solid Ta₃N₄ (structure from our own calculations)", "solid Nb₁₂N₁₃ (structure from our own calculations)"]}}, "bader_charges": {"method": "Bader's partition of r²SCAN's density in our DFT code, on VASP's structures and spins, in units of e. They are usually much smaller than formal charges.", "by_the_cell's_charge": {"0": {"guest": 2.53, "atom_that_it_replaces": 2.69, "nearest_neighbours": [{"element": "N", "count": 6, "mean_charge": -1.6, "in_the_perfect_crystal": -1.63}]}}}, "second_code": {"method": "Our DFT code repeated the stable states in r²SCAN as single points on VASP's structures and spins, with its own PAW files and its own energies of the elements. It then searched each for a lower electronic state, with the spin free and the atoms held. The structures, the band edges, any change in a larger supercell and any hydrogen-like estimate are taken from the first calculation, so those aren't checked.", "formation_energy_from_the_elements_in_mid_gap": {"VASP_eV": 0.44, "dft_eV": 0.53, "difference_as_percent": 19.8}, "search_by_charge": {"0": "It found no state more than 0.05 eV lower."}}}, "HSE06": {"method": {"name": "HSE06 supercell at one k-point, with the atoms relaxed from where r²SCAN left them after a search in PBEsol, and corrected for its size, with r²SCAN's changes of energy in a larger supercell of 160 atoms", "program": "Our DFT code, after the semilocal runs in VASP 6.6.1, with our own scripts for the search, the relaxations and the size correction", "known_error": "As it's run here, against 33 measured levels of 4d and 5d metals on a site (21 in Si or Ge), this method was 0.12 eV off on average, or 10% of the gap (32% at worst), and mostly too high, where guessing mid-gap is 26% off. Any that it didn't find in the gap (6) count as at its edge. That passed our mark. The tests of the method as it's run here weren't blind: the calculation, and our rules for which values count, were refined after results on those cases had been seen, though nothing was fitted to them."}, "values": {"host_band_gap_eV": 2.27, "stable_charges": [0], "transition_levels": []}}, "DD-RSH-CAM": {"method": {"name": "DD-RSH-CAM supercell at one k-point, with the atoms relaxed from where r²SCAN left them after a search in PBEsol, and corrected for its size, with r²SCAN's changes of energy in a larger supercell of 160 atoms", "program": "Our DFT code, after the semilocal runs in VASP 6.6.1, with our own scripts for the search, the relaxations and the size correction", "known_error": "As it's run here, against 31 measured levels of 4d and 5d metals on a site (21 in Si or Ge), this method was 0.17 eV off on average, or 13% of the gap (32% at worst), and mostly too high, where guessing mid-gap is 25% off. Any that it didn't find in the gap (6) count as at its edge. That passed our mark. It gave no value for 2 more. The tests of the method as it's run here weren't blind: the calculation, and our rules for which values count, were refined after results on those cases had been seen, though nothing was fitted to them."}, "values": {"host_band_gap_eV": 2.31, "stable_charges": [0], "transition_levels": []}}}, "agreement": "The functionals r²SCAN, HSE06 and DD-RSH-CAM agree that this defect stays neutral, with no donor or acceptor level. These results aren't independent: the hybrids start from r²SCAN's structures and spins, or from each other's, and try no other charge, and r²SCAN takes HSE06's band edges.", "formation_energy_from_the_elements_in_mid_gap": {"about": "The guest comes from its element at 0 K, and any atom that it replaces returns to its own, so no compound limits their chemical potentials. The Fermi level is in the middle of HSE06's gap, and each method has its own lowest charge there. The elements have r²SCAN's structures and magnetic orders in each method, but for weak moments and moves worth under 0.05 eV, and any change that r²SCAN found in a larger supercell is added in each. Unless it's noted otherwise, the r²SCAN and rev-vdW-DF2 values are VASP's, shifted by our DFT code's difference from it on single points in r²SCAN. The HSE06 value comes from the same code and supercells as its levels, with no dispersion forces. The rev-vdW-DF2 value comes from single points in VASP on r²SCAN's structures and spins, at each charge within 0.5 eV of the lowest in r²SCAN. HSE06's and rev-vdW-DF2's formation energies haven't been checked against measurements. HSE06's value rests on elemental Nb and Ta, and a hybrid is poorly suited to a metal with partly filled d bands.", "r²SCAN": {"program": "VASP, shifted towards our DFT code", "charge": 0, "energy_eV": 0.53}, "HSE06": {"program": "our DFT code", "charge": 0, "energy_eV": 0.52, "by_charge_with_fermi_level_at_valence_band_top_eV": {"0": 0.52}}, "rev-vdW-DF2": {"program": "VASP, shifted towards our DFT code", "charge": 0, "energy_eV": 0.48}, "agreement": {"on_the_sign": "they agree", "spread_eV": 0.05, "spread_as_percent_of_the_mean_size": 10}}, "explaining_quantities": {"about": "These are for the first supercell, and the charges that came out stable, except those whose energy is only an estimate. Each functional relaxes from the last one's structure, and stops once it's predicted to gain under 8 meV more (16 in r²SCAN, after its first step), so distances may be a few hundredths of an Å off its own minimum, or still the last one's. One k-point can split bonds that should be equal, by as much as 6% for a soft centre in a narrow gap, and so a splitting of that size doesn't show a real distortion. A guest's move off its site may be false too. Orbitals are Kohn–Sham ones at the supercell's one k-point, which misses the band edges, and count from that functional's own valence-band top with no correction for the cell's charge, so they aren't transition levels. The nearest atoms needn't all be bonded.", "host_band_edges_on_r²SCAN's_structure_with_the_mean_potentials_aligned": {"r²SCAN": {"valence_band_top_eV": 0.0, "conduction_band_bottom_eV": 1.58}, "HSE06": {"valence_band_top_eV": -0.42, "conduction_band_bottom_eV": 1.85}}, "host_static_permittivity_in_r²SCAN_principal_values": [33.6, 38.1, 57.0], "r²SCAN": {"moments_and_shares": "within VASP's atomic spheres", "nearest_atoms_of_the_replaced_atom_Å": {"N": [1.95, 2.03, 2.04, 2.04, 2.23, 2.26]}, "by_charge": {"0": {"no_atom_moved_in_this_functional": true, "nearest_atoms_Å": {"N": [1.93, 2.03, 2.03, 2.04, 2.25, 2.29]}, "guest_off_its_site_Å": 0.02, "largest_move_of_a_host_atom_Å": 0.02, "the_cell's_moment_μB": 0, "highest_filled_orbital": {"eV": -0.22, "percent_on_the_guest": 0}, "lowest_empty_orbital": {"eV": 2.04, "percent_on_the_guest": 16}}}}, "HSE06": {"moments_and_shares": "Hirshfeld's and Voronoi's, in our DFT code", "nearest_atoms_of_the_replaced_atom_Å": {"N": [1.95, 2.03, 2.04, 2.04, 2.23, 2.25]}, "by_charge": {"0": {"no_atom_moved_in_this_functional": true, "nearest_atoms_Å": {"N": [1.93, 2.03, 2.03, 2.03, 2.26, 2.28]}, "guest_off_its_site_Å": 0.02, "largest_move_of_a_host_atom_Å": 0.02, "the_cell's_moment_μB": 0, "highest_filled_orbital": {"eV": -0.24, "percent_on_the_guest": 0}, "lowest_empty_orbital": {"eV": 2.75, "percent_on_the_guest": 12}}}}, "DD-RSH-CAM": {"moments_and_shares": "Hirshfeld's and Voronoi's, in our DFT code", "nearest_atoms_of_the_replaced_atom_Å": {"N": [1.95, 2.03, 2.04, 2.04, 2.23, 2.25]}, "by_charge": {"0": {"no_atom_moved_in_this_functional": true, "nearest_atoms_Å": {"N": [1.93, 2.03, 2.03, 2.03, 2.26, 2.28]}, "guest_off_its_site_Å": 0.02, "largest_move_of_a_host_atom_Å": 0.02, "the_cell's_moment_μB": 0, "highest_filled_orbital": {"eV": -0.24, "percent_on_the_guest": 0}, "lowest_empty_orbital": {"eV": 2.8, "percent_on_the_guest": 12}}}}}, "structure": {"host": {"relaxed_in": "r²SCAN", "relaxed_by": "our DFT code", "cell": {"a": 3.872, "b": 10.262, "c": 10.298}, "sites": [["Ta", "4c", 0, 0.1966, 0.25], ["Ta", "8f", 0, 0.1334, 0.56], ["N", "4c", 0, 0.763, 0.25], ["N", "8f", 0, 0.047, 0.1187], ["N", "8f", 0, 0.3079, 0.0741]], "starting_structure": "a measured one from the Crystallography Open Database"}, "defect_in_r²SCAN": {"supercell_vectors_Å": [[0.0, -10.262, 0.0], [0.0, 0.0, 10.298], [-9.681, -5.131, 0.0]], "the_16_nearest_atoms_from_the_guest_by_charge_Å": {"0": [["N", -0.01, -1.83, 0.61], ["N", -1.93, 0.62, 0.15], ["N", 1.93, 0.62, 0.15], ["N", 0.0, -0.87, -1.84], ["N", 0.01, 1.09, 1.98], ["N", -0.01, 1.81, -1.39], ["Ta", -0.01, -2.72, -1.23], ["Ta", -0.02, 0.67, -3.19], ["Ta", -1.92, 1.76, 1.96], ["Ta", 1.94, 1.76, 1.96], ["Ta", 1.93, 2.41, -1.23], ["Ta", -1.94, 2.41, -1.23], ["N", 0.0, -1.84, 3.31], ["N", 1.93, 3.3, 0.61], ["Ta", 3.87, 0.02, 0.01], ["Ta", -3.87, 0.02, 0.01]]}}}, "notes": {"on all the methods": ["Charges from +2 to −2 were calculated, in a supercell of 80 atoms whose images lie 10.3 Å apart. There, at one mean-value k-point, away from Γ, VASP relaxed 83 defect structures with PBEsol, and then, with r²SCAN, the best at each charge that the defect held. A relaxation stops, often at its first step in the second functional, once it is predicted to gain under 4 meV more in the first or 8 meV in the second (16 after its first step), and that gain is counted. One that runs out of steps may have up to 50 meV left. The size correction (after Kumagai and Oba) uses a static permittivity of 34 to 57 by axis. Of the structures in PBEsol, 8 began from random distortions on the reported site, at charges of 0 and −1. Where PBEsol left other forms near the best there, the lowest few were relaxed in r²SCAN too. Last, two in PBEsol began from the best structure of a nearby charge. That stage found no clearly lower state that is counted. Each of two sites of Ta had its own search through the charges. The numbers here are for the site Ta2, on which the defect costs least in r²SCAN, to within 0.1 eV, in mid-gap.", "The levels on the other site are only for information, and are from r²SCAN's energies in the first supercell, counted from HSE06's valence-band top. On Ta1 it costs 0.03 eV more in mid-gap, and has (+4/0) unsettled at 0.51 eV. So a lower state on another site may have been missed.", "An electron that might trap itself beside it wasn't sought.", "Only the nearest neighbours are listed, so longer bonds may be left out.", "An element's sites are numbered in the order in which the structure lists them.", "Every value leaves out spin–orbit coupling, which in r²SCAN hardly changes the host's gap.", "The host was relaxed with its symmetry kept. On a coarser k-mesh that both codes took, VASP's gap with the supercell's PAW files differs from our DFT code's in HSE06 by −0.074 eV (−3.2%), and in DD-RSH-CAM by −0.147 eV (−6.4%). The conduction-band bottom is set by our DFT code's gap, so depths below it from VASP's cells would change by as much against VASP's own.", "DD-RSH-CAM's share of exact exchange comes from the electronic permittivity in r²SCAN, and wasn't made self-consistent. Fitted to the screening in the random-phase approximation on r²SCAN's bands, its inverse range is 1.43 Å⁻¹.", "The search can still miss a lower structure. In 91 settled defects of a random sample, twelve further random starting structures at each charge that they held lowered the least energy at some Fermi level by over 0.1 eV in 11, in r²SCAN's first supercell. The median of those falls was 0.4 eV (17% of the gap), and the largest 1.9 eV. Counting unstable charges too, 27 of 424 states fell by over 0.1 eV. This record's values include no such further random structures.", "To scale any error here, 0.1 eV is 4.4% of this crystal's gap in HSE06. The tests and other runs of ours that the methods' notes cite mostly used earlier builds of the programs."], "on r²SCAN": ["Aligned by the mean electrostatic potential, HSE06's valence-band top lies 0.42 eV below r²SCAN's, and its conduction-band bottom 0.26 eV above r²SCAN's, whose gap is 1.58 eV with the supercell's settings. Unless it is said below, a deep level stays put while those edges move, so its depth changes by that edge's shift.", "With r²SCAN, VASP also relaxed the states that are stable or nearly so in a larger supercell, of 160 atoms whose images lie 12.9 Å apart, and corrected them likewise. That changed their energies by 0.00 eV at 0. The results include those changes, while the structures are the first cell's. Any other charge takes the change of the nearest one that was repeated. Counting from the valence-band top, the first cell alone gave no level in the gap.", "The defect is neutral at every Fermi level, with no level in the gap. No positive state was found to be stable in the gap (though the crossing (+2/0) lies only 0.27 eV inside the valence band). No negative state was found to be stable in the gap (though the crossing (0/−1) lies only 0.41 eV inside the conduction band).", "At a charge of 0, it has 6 N at 1.93 to 2.29 Å, where Ta had 6 N at 1.95 to 2.26 Å.", "At a charge of +2 it or the atoms near it can rearrange, but the best such structure that was found misses being stable by 0.53 eV where it comes nearest: it has 6 N at 1.90 to 2.24 Å, where Ta had 6 N at 1.95 to 2.26 Å, and lies 0.3 Å off the site, and one N atom has moved 0.8 Å off its site, and two N have formed a bond of 1.57 Å.", "By these energies the crystal can't form from N₂ at 1000 K and 1 bar (−1.03 eV for N), so the growth that needs the least of that gas is taken, whether or not it is the best.", "Where Nb has a partly filled d or f shell, its levels are less sure, since r²SCAN misplaces such a shell.", "At a charge of −1 and −2, where it isn't stable, the last carriers may be the band's own, which only so small a cell holds near the defect.", "The chemical potentials rest on energies at 0 K in r²SCAN, by our DFT code, of the elements, the host and any competing phases, each relaxed within its symmetry and searched for lower magnetic states in small cells. Those phases were picked from lists of known and predicted crystals by earlier calculations and learned potentials' estimates, so one may have been missed. Unmeasured cells that seem to be only the host with a little of the guest weren't counted.", "The potentials depend on a compound of which our lists have no measured structure. If it isn't really so stable, the defect would usually cost less."], "on HSE06": ["Our DFT code then relaxed the perfect cell and five of the defect's structures in HSE06, on the same lattice. The perfect cell's atoms moved by up to 0.01 Å, which gained 0.03 eV, and the defect's structures were given the same moves beforehand. The valence-band top and the gap of 2.27 eV are HSE06's by our DFT code for the crystal's own cell, whose atoms were relaxed likewise, but on a k-mesh and with its symmetry kept. That hardly changed the gap.", "At each structure's end our DFT code searched for a lower electronic state, with the net spin free. The atoms were held in that search, so it can miss a state that is lower only once they have moved. For the states that count it found none more than 0.03 eV lower.", "With r²SCAN, VASP also relaxed the states that are stable or nearly so in a larger supercell, of 160 atoms whose images lie 12.9 Å apart, and corrected them likewise. That changed their energies by 0.00 eV at 0. HSE06 wasn't run in that cell, and its energies at those charges are given the same changes. Any other charge takes the change of the nearest one that was repeated.", "The defect is neutral at every Fermi level, with no level found in the gap. No positive state was found to be stable in the gap (though the crossing (+2/0) lies only 0.10 eV inside the valence band). No negative state was found to be stable in the gap (though the crossing (0/−1) lies only 0.27 eV inside the conduction band).", "Counting from the valence-band top, the study from r²SCAN's energies, in the same gap, has no level in the gap.", "At a charge of 0, it has 6 N at 1.93 to 2.28 Å, where Ta had 6 N at 1.95 to 2.25 Å.", "At a charge of +2 it can rearrange, but the best such structure that was found misses being stable by 0.21 eV where it comes nearest: it has 6 N at 1.90 to 2.23 Å, where Ta had 6 N at 1.95 to 2.25 Å, and lies 0.3 Å off the site, and one N atom has moved 0.8 Å off its site, and two N have formed a bond of 1.55 Å.", "The defect's own relaxation in HSE06 gained 0.01 eV at +2, 0.02 eV at +1, 0.00 eV at 0, 0.03 eV at −1 and 0.02 eV at −2.", "Where Nb has a partly filled d or f shell, its levels are less sure, since its starting structures and spins come from semilocal functionals, and a hybrid too can misplace such a shell."], "on DD-RSH-CAM": ["Our DFT code then relaxed the perfect cell and five of the defect's structures in DD-RSH-CAM, on the same lattice. The perfect cell's atoms moved by up to 0.01 Å, which gained 0.04 eV, and the defect's structures were given the same moves beforehand. The valence-band top and the gap of 2.31 eV are DD-RSH-CAM's by our DFT code for the crystal's own cell, whose atoms were relaxed likewise, but on a k-mesh and with its symmetry kept. That widened the gap by 0.01 eV. DD-RSH-CAM's share of exact exchange falls from 100% at short range to 11% at long range, which is the inverse of the crystal's electronic permittivity, and is half way between at 0.3 Å. Where a band edge is made of d levels whose shell isn't full, DD-RSH-CAM's gap can be far too wide: by 1 to 3 eV in the monoxides from MnO to NiO (Liu et al., 2020, J. Phys.: Condens. Matter 32, 015502). In our tests it is 0.7 eV too wide in TiO₂, whose shell is empty, and in LiCoO₂, whose cobalt has no moment, it is 6.5 eV where HSE06 gives 4.2.", "At each structure's end our DFT code searched for a lower electronic state, with the net spin free. The atoms were held in that search, so it can miss a state that is lower only once they have moved. For the states that count it found none more than 0.03 eV lower.", "With r²SCAN, VASP also relaxed the states that are stable or nearly so in a larger supercell, of 160 atoms whose images lie 12.9 Å apart, and corrected them likewise. That changed their energies by 0.00 eV at 0. DD-RSH-CAM wasn't run in that cell, and its energies at those charges are given the same changes. Any other charge takes the change of the nearest one that was repeated.", "The defect is neutral at every Fermi level, with no level found in the gap. No positive state was found to be stable in the gap (though the crossing (+2/0) lies only 0.03 eV inside the valence band). No negative state was found to be stable in the gap (though the crossing (0/−1) lies only 0.22 eV inside the conduction band).", "Counting from the valence-band top, the study from r²SCAN's energies, in HSE06's gap of 2.3 eV, has no level in the gap.", "At a charge of 0, it has 6 N at 1.93 to 2.28 Å, where Ta had 6 N at 1.94 to 2.25 Å.", "At a charge of +2 it can rearrange, but the best such structure that was found misses being stable by 0.06 eV where it comes nearest: it has 6 N at 1.90 to 2.23 Å, where Ta had 6 N at 1.94 to 2.25 Å, and lies 0.3 Å off the site, and one N atom has moved 0.8 Å off its site, and two N have formed a bond of 1.55 Å.", "The defect's own relaxation in DD-RSH-CAM gained 0.02 eV at +2, 0.02 eV at +1, 0.00 eV at 0, 0.02 eV at −1 and 0.01 eV at −2.", "Where Nb has a partly filled d or f shell, its levels are less sure, since its starting structures and spins come from semilocal functionals, and a hybrid too can misplace such a shell."]}, "run_times": ["HSE06 single point, with a search for lower states, in our DFT code (80 atoms): 618 s on 8 vCPUs (AMD EPYC).", "HSE06 relaxation, with a search for lower states, in our DFT code, 6 runs (80 atoms): 414 to 2,864 s each on 8 vCPUs (AMD EPYC, Intel Xeon).", "HSE06 band edges of the host in our DFT code (16 atoms): 33 s on 16 vCPUs (AMD EPYC).", "HSE06 relaxation of the host's own cell in our DFT code (16 atoms): 104 s on 8 vCPUs (AMD EPYC).", "HSE06 band edges of the host in our DFT code (16 atoms): 78 s on 8 vCPUs (AMD EPYC).", "DD-RSH-CAM single point, with a search for lower states, in our DFT code (80 atoms): 937 s on 8 vCPUs (AMD EPYC).", "DD-RSH-CAM relaxation, with a search for lower states, in our DFT code, 6 runs (80 atoms): 778 to 2,094 s each on 8 vCPUs (AMD EPYC, Intel Xeon).", "DD-RSH-CAM band edges of the host in our DFT code (16 atoms): 43 s on 16 vCPUs (AMD EPYC).", "DD-RSH-CAM relaxation of the host's own cell in our DFT code (16 atoms): 138 s on 8 vCPUs (AMD EPYC).", "DD-RSH-CAM band edges of the host in our DFT code (16 atoms): 245 s on 8 vCPUs (Intel Xeon).", "HSE06 single point of a reference in our DFT code, 2 runs (1 atoms): 21 to 34 s each on 8 vCPUs (AMD EPYC).", "r²SCAN single point, with a search for lower states, in our DFT code, 2 runs (80 atoms): 58 to 104 s each on 8 vCPUs (AMD EPYC, Intel Xeon).", "r²SCAN single point of a reference in our DFT code, 2 runs (1 atoms): 5 to 9 s each on 8 vCPUs (AMD EPYC, Intel Xeon)."]}